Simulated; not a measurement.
{"formula": "NdAuSb", "space_group": "P6_3/mmc", "property": "surface energy and work function", "of": {"face": "(0 0 0 1)", "termination": "half a plane of Nd, with Sb at 1.85 Å beneath it as cut"}, "method": {"name": "r²SCAN on a slab", "program": "our DFT code", "known_error": "In our r²SCAN tests, work functions were 0.2 eV too low on average and up to 0.7 (37 faces of 16 crystals), and five elements' mean surface energies within 21% of measurement; compounds' are untested."}, "notes": ["The surface stress is rough: in our test on one face of a metal, it went from 0.8 to 1.9 N/m with the mesh and the thickness.", "The cut leaves half of one plane on each side, and a face that ends in a whole plane can have very different values.", "The cut breaks 16.2 Nd–Au (3.81 Å) and 16.2 Nd–Sb (3.25 Å) bonds per nm², for the two new faces together.", "The slab is bare and stoichiometric. A learned potential (PET-OMat) chose its cut and starting positions, from which r²SCAN relaxed it. A reconstruction may have been missed, and no other thickness was tried.", "The values leave out spin–orbit coupling.", "The remaining notes are on the crystal's structure and ground state.", "Nd is calculated as trivalent, with its 4f electrons held in the core, so their moment and levels are left out. Its PAW file is pslibrary's, regenerated with an added f projector that was set by agreement with VASP.", "The ground state's values with spin–orbit coupling are our DFT code's without it, plus the changes that VASP finds in r²SCAN, since our DFT code can't add it with our PAW files that hold 4f electrons in the core."], "caution": "The crystal's structure or ground state is in some doubt; see the notes after the results.", "values": {"surface_energy_J_per_m2": 1.08, "work_function_eV": 2.14, "tensile_surface_stress_averaged_over_directions_N_per_m": 0.0, "outer_atoms_move_out_from_slab_middle_A": {"Nd": -0.46}}, "structure": {"cell": {"a": 4.621, "c": 16.819}, "sites": [["Nd", "2a", 0, 0, 0], ["Nd", "2b", 0, 0, 0.25], ["Au", "4f", "1/3", "2/3", 0.1618], ["Sb", "4f", "1/3", "2/3", 0.6103]], "relaxed_in": "r²SCAN", "starting_structure": "a measured one from the Crystallography Open Database", "slab": {"atoms": 24, "thickness_A": 16.8, "surface_cell": {"a": 4.62, "b": 8.0, "gamma": 90.0}}}, "ground_state": {"method": "r²SCAN", "program": "our DFT code", "energy_above_hull_meV_per_atom": 2, "magnetic_order_without_4f_moments": "none"}, "notes_on_the_results": {"notes": ["Another cut of this face gives 1.12 J/m², as the mean of its two sides.", "The remaining notes are on the crystal's structure and ground state.", "The ground state's bands, in r²SCAN, touch or overlap only slightly, and that functional can close a real gap."]}, "run_times": {"this_property": ["The learned potential PET-OMat, first guess at the structure, which DFT may not use (12 atoms): 11 s on 4 vCPUs (AMD EPYC).", "The learned potential PET-OMat, screening and relaxations of candidate slabs, 3 runs (at most 112 atoms): from 38 s (1 face) to 5.5 min (14 faces) on 16 vCPUs, summing to 8.2 min.", "Our DFT code, r²SCAN relaxation in a fixed cell, 6 runs (cell with vacuum): from 19 s (12 atoms, 64 k-points, 6 steps) to 3.9 min (72 atoms, 12 k-points, 6 steps) on 16 vCPUs (AMD EPYC), summing to 12 min.", "Our DFT code, r²SCAN single point, 9 runs: from 46 s (12 atoms, 816 k-points) to 3.2 min (72 atoms, 24 k-points, cell with vacuum) on 16 vCPUs (AMD EPYC), summing to 15 min.", "Our DFT code, r²SCAN single point, 2 runs (12 atoms): 46 s (576 k-points) and 64 s (144 k-points, cell with vacuum) on 4 vCPUs (AMD EPYC).", "Together these used 9.5 vCPU-hours.", "These runs were for 6 cuts of its faces together."]}}